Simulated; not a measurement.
{"formula": "SrO", "space_group": "Pm-3m", "property": "effective masses", "method": {"name": "r²SCAN without spin–orbit coupling or phonons, as the bare bands' conductivity masses, averaged over each edge's carriers at 300 K", "program": "The DFT code and BoltzTraP2 26.3.1", "known_error": "In our tests against HSE06 with spin–orbit coupling, r²SCAN's mean masses were 8% off for the electrons of 12 semiconductors and 13% off for the holes of nine, which were mostly too light."}, "notes": ["The distance to the next band is the least at one k-point, among the states within 0.1 eV of the edge.", "The remaining notes are on the crystal's structure and ground state.", "The gap in r²SCAN is typically 20 to 30% too narrow, by our tests."], "values": {"electron_mass_mₑ": 0.6, "electron_density_of_states_mass_mₑ": 1.1, "effective_density_of_conduction_states_at_300_K_per_cm3": 3e+19, "conduction_bottom_at": "Γ", "distance_to_the_next_conduction_band_eV": 0.0, "hole_mass_mₑ": 0.97, "hole_density_of_states_mass_mₑ": 3.0, "effective_density_of_valence_states_at_300_K_per_cm3": 1.3e+20, "valence_top_at": "M", "distance_to_the_next_valence_band_eV": 0.0}, "measured": ["Measured on SrO (Fm-3m): electron mass 0.77 m_e (polaron, Hall mobility)."], "structure": {"cell": {"a": 3.103}, "sites": [["Sr", "1a", 0, 0, 0], ["O", "1b", 0.5, 0.5, 0.5]], "relaxed_in": "r²SCAN", "starting_structure": "a calculated one from the Open Quantum Materials Database"}, "ground_state": {"method": "r²SCAN", "program": "dft", "energy_above_hull_meV_per_atom": 381, "magnetic_order": "none"}, "notes_on_the_results": {"notes": ["Two bands meet at the conduction bottom.", "The remaining notes are on the crystal's structure and ground state.", "The crystal lies 381 meV per atom above another structure of this formula, a measured one (COD 7200689) in space group Fm-3m."]}, "run_times": {"this_property": ["r²SCAN single point with band energies, 6 runs (2 atoms, 500 k-points): from 2 s (bands at 84 k-points) to 5 s (bands at 320 k-points) on 4 vCPUs, summing to 23 s.", "BoltzTraP2, band interpolation and Boltzmann transport (2 atoms, 5 bands, 544 irreducible k-points): 1.7 min on 4 vCPUs (AMD EPYC).", "Together these used 8.3 vCPU-minutes."]}}